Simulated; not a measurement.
{"formula": "Ca3Sn2O7", "space_group": "Cmcm", "property": "lattice thermal conductivity", "of": {"temperature_K": 300}, "method": {"name": "harmonic phonons by finite displacements in r²SCAN", "program": "Our DFT code for the forces and phonopy 4.13 for the interpolation, with our own scripts for the force constants and sums", "known_error": "In our tests of r²SCAN, 11 of 136 crystals with a measured structure had an imaginary mode, and in 7 crystals whose lowest mode was at 20i to 73i cm⁻¹, VASP's lay within 9 cm⁻¹ of it."}, "notes": ["The values leave out spin–orbit coupling.", "The remaining notes are on the crystal's structure and ground state.", "The gap in r²SCAN is typically 20 to 30% too narrow, by our tests."], "caution": "Some of these results are doubtful; see the notes after them.", "structure": {"cell": {"a": 19.688, "b": 5.682, "c": 5.629}, "sites": [["Ca", "4c", 0, 0.2271, 0.25], ["Ca", "8g", 0.1911, 0.2401, 0.25], ["Sn", "8g", 0.1005, 0.7465, 0.25], ["O", "4c", 0, 0.6396, 0.25], ["O", "8e", 0.0765, 0, 0], ["O", "8e", 0.3753, 0, 0], ["O", "8g", 0.2002, 0.8415, 0.25]], "relaxed_in": "r²SCAN", "starting_structure": "a guess, made by putting other elements into another crystal's structure, and relaxing or resizing it with learned potentials"}, "values": {"conductivity_W_per_m_K": null}, "ground_state": {"method": "r²SCAN", "program": "our DFT code", "energy_above_hull_meV_per_atom": 58, "magnetic_order": "none"}, "notes_on_the_results": {"notes": ["No conductivity was calculated, since the Boltzmann equation needs every phonon to be real.", "There are imaginary modes at 3 of the 6 wavevectors that were calculated. The lowest calculated mode is 139i cm⁻¹ at Γ. It has 60% of its kinetic energy on O and 40% on Ca, and moves the atoms mostly along c. O moves furthest. So the crystal would distort at 0 K, unless zero-point motion prevents it. Heat can make such a structure stable, which harmonic phonons can't show.", "The remaining notes are on the crystal's structure and ground state.", "Another structure of this formula, one from the Materials Project in space group Cmc2_1, lies 33 meV per atom below the crystal."]}, "run_times": {"this_property": ["Our DFT code, r²SCAN single point (24 atoms, 72 k-points): 26 s on 4 vCPUs (AMD EPYC).", "Our DFT code, r²SCAN single point, 96 runs: from 13 s (24 atoms, 72 k-points) to 58 s (48 atoms, 36 k-points) on 16 vCPUs, summing to 50 min.", "Our DFT code, r²SCAN DFPT permittivity and Born charges with their ground state (24 atoms, 32 k-points, further k-points of its own for the field's response): 27 s on 16 vCPUs (AMD EPYC).", "phonopy, phonon spectrum and thermal properties from given force constants (24 atoms): 8 s on 4 vCPUs (AMD EPYC).", "phonopy, phonon density of states from given force constants (24 atoms): 4 s on 4 vCPUs (AMD EPYC).", "Together these used 13 vCPU-hours."]}}